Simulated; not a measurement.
{"series": "Capture at the levels of B_C–B_C in 4H-SiC", "what_changes": "the charge", "about": "These values are gathered from the members' own records, and the series may have further members that aren't given here. A pair of members is compared in the methods that have both. The methods disagree on it if two put it in opposite orders, each by more than any stated margin, and it's otherwise too close to tell if one is within that margin. Signs are counted likewise. A percentage is null where the mean size is within the margin. Agreement between methods doesn't show that they're right.", "quantities": [{"quantity": "the level above the valence band, in eV", "methods_and_checks": ["DFT, in supercells of 120 to 224 sites, with the screened hybrid HSE06, r²SCAN with 1/ε∞ of exact exchange (DD-r²SCAN), the middle-range hybrid HISS and plain r²SCAN. Each has its own band edges and its own curves, along the line between the two charges' minima. A small v is a vacancy. HSE06's levels passed their lab check, missing 55 measured ones, mostly in Si, Ge and GaN, by 0.13 eV on average (10% of the gap), while HISS's and r²SCAN's failed it. HSE06's differences within a host missed by 0.14 eV, nearly their own mean size, its only three in oxides were about 0.4 eV too shallow, and no gate oxide or silicon nitride was checked."], "members": [{"member": "(0/-1)", "note": "It lies on the quasi-cubic site of C and the quasi-cubic site of C.", "HSE06": 1.09, "DD-r²SCAN": 1.15, "HISS": 1.29}, {"member": "(-1/-2)", "note": "It lies on the quasi-cubic site of C and the quasi-cubic site of C. Its own record has further notes.", "HSE06": 1.58, "DD-r²SCAN": 1.73, "HISS": 1.84, "r²SCAN": 1.28}]}, {"quantity": "the mean of the two charges' relaxation energies, in eV", "methods_and_checks": ["DFT, in supercells of 120 to 224 sites, with the screened hybrid HSE06, r²SCAN with 1/ε∞ of exact exchange (DD-r²SCAN), the middle-range hybrid HISS and plain r²SCAN. Each has its own band edges and its own curves, along the line between the two charges' minima. A small v is a vacancy. These missed their lab check: 20 in HSE06, mostly in GaN, were too large by 0.17 eV on average (53% of their mean), as an offset and not a factor, though changes within a host were good to 28%."], "members": [{"member": "(0/-1)", "note": "It lies on the quasi-cubic site of C and the quasi-cubic site of C.", "HSE06": 0.56, "HISS": 0.66, "r²SCAN": 0.39}, {"member": "(-1/-2)", "note": "It lies on the quasi-cubic site of C and the quasi-cubic site of C. Its own record has further notes.", "HSE06": 0.42, "DD-r²SCAN": 0.43, "HISS": 0.47, "r²SCAN": 0.37}]}, {"quantity": "the classical barrier to capturing an electron, in eV, where the level is in the gap and the curves give one under 2.5", "methods_and_checks": ["DFT, in supercells of 120 to 224 sites, with the screened hybrid HSE06, r²SCAN with 1/ε∞ of exact exchange (DD-r²SCAN), the middle-range hybrid HISS and plain r²SCAN. Each has its own band edges and its own curves, along the line between the two charges' minima. A small v is a vacancy. These missed their lab check: half of 16 in HSE06 were 0.12 to 2.3 eV where the measured activation energy is under 0.09, so a high one doesn't show that the real capture is slow."], "members": [{"member": "(0/-1)", "note": "It lies on the quasi-cubic site of C and the quasi-cubic site of C. HSE06's, DD-r²SCAN's and r²SCAN's rest on an extended curve."}, {"member": "(-1/-2)", "note": "It lies on the quasi-cubic site of C and the quasi-cubic site of C. Its own record has further notes."}]}, {"quantity": "the classical barrier to capturing a hole, in eV, where the level is in the gap and the curves give one under 2.5", "methods_and_checks": ["DFT, in supercells of 120 to 224 sites, with the screened hybrid HSE06, r²SCAN with 1/ε∞ of exact exchange (DD-r²SCAN), the middle-range hybrid HISS and plain r²SCAN. Each has its own band edges and its own curves, along the line between the two charges' minima. A small v is a vacancy. These missed their lab check: half of 16 in HSE06 were 0.12 to 2.3 eV where the measured activation energy is under 0.09, so a high one doesn't show that the real capture is slow."], "members": [{"member": "(0/-1)", "note": "It lies on the quasi-cubic site of C and the quasi-cubic site of C."}, {"member": "(-1/-2)", "note": "It lies on the quasi-cubic site of C and the quasi-cubic site of C. Its own record has further notes. HSE06's, DD-r²SCAN's and HISS's rest on an extended curve."}]}]}